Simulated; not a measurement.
{"formula": "Ag4Au3", "space_group": "Immm", "property": "relaxed structure and formation energy", "method": {"name": "r²SCAN", "program": "dft", "known_error": "On alloys and other crystals with few anions or none in our tests, it missed measured formation enthalpies by 0.05 eV per atom and volumes by 1.5% on average. Its competing phases and elements may have used one too. Put on one zero, their energies agreed within 0.13 meV per atom in nine of ten, but about one magnetic run in fifty ended in another state."}, "notes": ["A learned potential took the relaxation's first steps, and DFT finished it. No distortion of lower symmetry was looked for, except any that an order of spins or orbitals brings, so the crystal may be unstable against one.", "The values with spin–orbit coupling rest on a further run, with no atom moved. All the others leave it out.", "The hull is built from a list of measured and predicted phases of these elements, in the same method. Most of those were relaxed by a learned potential and then loosely by DFT, which in a few left the potential's cell as it was.", "In our tests the cohesive energies of 22 transition metals missed by 0.4 eV per atom on average, and a compound carries its elements' errors in proportion.", "The states at the Fermi level are averaged over about 0.1 eV.", "A label such as Ag1 counts that element's sites, in the structure's order.", "The formation energy is relative to fcc Ag and fcc Au.", "Our list of phases has no other structure of this formula, so none was compared."], "values": {"formation_energy_eV_per_atom": -0.074, "energy_above_hull_meV_per_atom": 0, "cohesive_energy_eV_per_atom": 3.18, "band_gap_eV": 0.0, "states_at_fermi_level_per_eV_per_atom": 0.24, "unenhanced_sommerfeld_coefficient_mJ_per_K2_per_mol_of_atoms": 0.57, "density_g_per_cm3": 13.97, "volume_Å3_per_atom": 17.36, "magnetic_order": "none", "formation_energy_with_spin_orbit_eV_per_atom": -0.072, "band_gap_with_spin_orbit_eV": 0.0, "states_at_fermi_level_with_spin_orbit_per_eV_per_atom": 0.25, "dimensions_of_bonding": 3, "is_polar": false, "nearest_neighbours_Å": {"Ag–Ag": 2.88, "Au–Au": 2.88}, "neighbours": {"Ag1": "7 Ag (2 at 2.88, 1 at 2.90 and 4 at 2.91 Å) and 5 Au (1 at 2.89 and 4 at 2.91 Å) [cuboctahedron]", "Ag2": "4 Ag (2 at 2.88 and 2 at 2.90 Å) and 8 Au (4 at 2.91 and 4 at 2.92 Å) [cuboctahedron]", "Au1": "4 Au (2 at 2.88 and 2 at 2.91 Å) and 8 Ag at 2.91 Å [cuboctahedron]", "Au2": "3 Au (2 at 2.88 and 1 at 2.91 Å) and 9 Ag (1 at 2.89, 4 at 2.91 and 4 at 2.92 Å) [cuboctahedron]"}, "lowest_mixture_of_other_formulas": [{"formula": "AgAu", "space_group": "P4/mmm", "share_of_atoms": 0.714, "formation_energy_eV_per_atom": -0.079, "structure_is_by_analogy": true}, {"formula": "Ag3Au", "space_group": "Pm-3m", "share_of_atoms": 0.286, "formation_energy_eV_per_atom": -0.059, "structure_is_from": "the Materials Project"}], "energy_above_that_mixture_meV_per_atom": -1}, "structure": {"cell": {"a": 2.884, "b": 4.152, "c": 20.298}, "sites": [["Ag", "4i", 0, 0, 0.2856], ["Ag", "4i", 0, 0, 0.4285], ["Au", "2a", 0, 0, 0], ["Au", "4i", 0, 0, 0.1434]], "relaxed_in": "r²SCAN", "before_relaxation": {"source": "a calculated one from the Alexandria database", "space_group": "Immm", "cell": {"a": 2.919, "b": 4.193, "c": 20.493}, "sites": [["Ag", "4i", 0, 0, 0.2857], ["Ag", "4i", 0, 0, 0.4285], ["Au", "2a", 0, 0, 0], ["Au", "4i", 0, 0, 0.1433]]}}, "notes_on_the_results": {"notes": ["The relaxed crystal is itself among the listed phases, one from Alexandria.", "No lower state came from starting with parallel spins."]}, "run_times": {"relaxation_and_ground_state": ["The learned potential PET-MAD, first guess at the structure, which DFT may not use (7 atoms): 11 s on 4 vCPUs (AMD EPYC).", "r²SCAN single point, 5 runs (7 atoms): from 8 s (336 k-points, light settings) to 21 s (784 k-points) on 4 vCPUs (AMD EPYC), summing to 68 s.", "r²SCAN relaxation, 2 runs (7 atoms): 10 s (405 k-points, 7 steps) and 18 s (784 k-points, 6 steps) on 16 vCPUs (AMD EPYC).", "r²SCAN single point with band energies (7 atoms, 384 k-points, bands at 370 k-points): 13 s on 16 vCPUs (AMD EPYC).", "r²SCAN single point with density of states (7 atoms, 200 k-points, 1,600-point k-mesh for the density of states): 16 s on 4 vCPUs (AMD EPYC).", "r²SCAN+SOC single point with density of states (7 atoms, 200 k-points, 1,600-point k-mesh for the density of states): 20 s on 16 vCPUs (AMD EPYC).", "Together these used 23 vCPU-minutes."]}}